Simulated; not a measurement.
{"formula": "C6H6BFO2", "space_group": "P2_1/c", "property": "orbital make-up of the electronic states", "method": {"name": "r²SCAN+rVV10, with Löwdin's projections of the states", "program": "our DFT code", "known_error": "In our tests on 61 crystals, our DFT code and VASP agreed within 0.05 eV on a centre and 1 point on a share nine times in ten, but another choice of orbitals often changes a share by 10 to 60% of itself, and typically moves a centre by 0.1 eV, or by 0.3 for an early metal's d and 0.7 for a metal's p."}, "notes": ["Our DFT code projects the states on free atoms' orbitals, made orthogonal by Löwdin's method, and our own script averages over energy, so counts and shares are approximate.", "A shell's centre is the mean energy of the middle 80% of its filled states, over all its element's atoms, and its marks are the means around their 10% and 90% points. Its count includes its share of the bonds, so a formally empty shell has one too.", "What a shell has below the lowest energy that is counted, as in the 2s bands of N, O and F, is left out, so its count can be short.", "Energies are from the valence-band top, and states are counted down to −12 eV. A shell may have gaps between its marks, so its centre is a mean and needn't be a level. Weight in a distant band can pull a mark far out, and the centre too.", "The shares of the highest filled and the lowest empty state are means over any states that are degenerate with them. Those within 0.3 eV can differ, since a flatter band nearby can outweigh that state.", "The rest of the states lies in shells that aren't named, such as most elements' outer s, or in no orbital, as between the atoms.", "The remaining notes are on the crystal's structure and ground state.", "In a crystal of molecules, the gap in r²SCAN+rVV10 was typically 35 to 45% narrower than by G₀W₀ in our tests."], "values": {"filled_shells": {"C 2p": {"electrons_per_atom": 2.8, "centre_eV": -4.14, "lower_mark_eV": -9.0, "upper_mark_eV": -0.5}, "H 1s": {"electrons_per_atom": 0.6, "centre_eV": -5.79, "lower_mark_eV": -9.3, "upper_mark_eV": -2.7}, "B 2p": {"electrons_per_atom": 1.3, "centre_eV": -5.01, "lower_mark_eV": -8.5, "upper_mark_eV": -2.2}, "O 2p": {"electrons_per_atom": 4.9, "centre_eV": -4.34, "lower_mark_eV": -8.4, "upper_mark_eV": -1.9}, "F 2p": {"electrons_per_atom": 5.3, "centre_eV": -5.48, "lower_mark_eV": -8.9, "upper_mark_eV": -2.7}}, "shares_within_0.3_eV_of_the_valence_band_top_percent": {"C 2p": 89, "F 2p": 9, "O 2p": 1, "the rest": 1}, "shares_within_0.3_eV_of_the_conduction_band_bottom_percent": {"C 2p": 76, "B 2p": 12, "O 2p": 5, "H 1s": 1, "the rest": 5}, "shares_of_the_highest_filled_state_percent": {"C 2p": 91, "F 2p": 8, "the rest": 1}, "shares_of_the_lowest_empty_state_percent": {"C 2p": 76, "B 2p": 12, "O 2p": 5, "F 2p": 1, "H 1s": 1, "the rest": 6}}, "structure": {"cell": {"a": 5.496, "b": 5.002, "c": 21.31, "beta": 87.34}, "sites": [["C", "4e", 0.018, -0.0009, 0.3894], ["C", "4e", 0.0187, 0.1903, 0.3414], ["C", "4e", 0.1536, 0.6837, 0.2043], ["C", "4e", 0.1612, 0.2004, 0.6094], ["C", "4e", 0.3335, 0.4884, 0.2025], ["C", "4e", 0.3321, 0.1988, 0.6548], ["H", "4e", 0.1469, 0.6697, 0.7419], ["H", "4e", 0.1574, 0.1556, 0.8389], ["H", "4e", 0.1682, 0.1459, 0.0735], ["H", "4e", 0.295, 0.1072, 0.9429], ["H", "4e", 0.3912, 0.7239, -0.0005], ["H", "4e", 0.4701, 0.4791, 0.2374], ["B", "4e", 0.2159, -0.0033, 0.4398], ["O", "4e", 0.2614, 0.7387, 0.9695], ["O", "4e", 0.3497, 0.2163, 0.4554], ["F", "4e", 0.4935, 0.6094, 0.3467]], "relaxed_in": "r²SCAN+rVV10", "starting_structure": "a measured one from the Crystallography Open Database"}, "ground_state": {"method": "r²SCAN+rVV10", "program": "our DFT code", "energy_above_hull_meV_per_atom": 225, "magnetic_order": "none"}, "notes_on_the_results": {"notes": ["The remaining notes are on the crystal's structure and ground state.", "Its volume ends 10% smaller than in the measured structure from which it began. The calculation leaves out thermal and zero-point expansion."]}, "run_times": {"this_property": ["Our DFT code, r²SCAN+rVV10 single point with density of states (64 atoms, 75 k-points, 330-point k-mesh for the density of states): 94 s on 16 vCPUs (AMD EPYC)."]}}